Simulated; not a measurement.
{"formula": "NaLa2TaO6", "space_group": "P2_1/c", "property": "phonon spectrum", "method": {"name": "harmonic phonons by finite displacements in r²SCAN", "program": "The DFT code for the forces and phonopy 4.13 for the interpolation, with our own scripts for the force constants and sums", "known_error": "In our tests of r²SCAN on insulators without moments, the highest optical frequency at Γ, without any longitudinal shift, was typically 1.3% from the measured one (91 crystals) and the entropy at 298 K 1.2% (62), with nine in ten within about 6 and 4%, but one soft polar mode was 30% too low."}, "notes": ["The force constants are from frozen waves at 8 distinct wavevectors, on a superlattice that is at least 11 Å across.", "The LO–TO splitting is from Born charges and ε∞ found by perturbation theory with r²SCAN.", "The sums over the modes are given whether or not the crystal survives to each temperature, and leave out anharmonicity and thermal expansion.", "An instability between the calculated wavevectors could be missed, as could a weak one to a uniform strain.", "The Debye temperature is that of a Debye spectrum with the same mean frequency, and can lie far from the usual one, which rests on the sound waves.", "The dispersion's lines are in the reciprocal axes of the conventional cell, and run from Γ up to the wave that doubles the primitive cell. A point with * is interpolated, which is least sure for the lowest branches, and can make a real mode imaginary. At ζ = 0 the longitudinal modes have their shift for that direction.", "Wavevectors q are in the reciprocal axes of the conventional cell.", "The values leave out spin–orbit coupling.", "The remaining notes are on the crystal's structure and ground state.", "In a wide-gap oxide of Ti, V, Nb, Ta, Mo or W, the gap in r²SCAN is typically 0 to 15% below the measured edge of absorption, by our tests."], "values": {"has_imaginary_modes": false, "highest_frequency_cm-1": 740, "optical_frequencies_at_gamma_cm-1": [63, 84, 88, 95, 97, 112, 112, 114, 130, 130, 140, 142, 145, 153, 154, 181, 197, 202, 213, 215, 230, 234, 241, 241, 252, 256, 258, 267, 271, 280, 283, 289, 298, 321, 322, 336, 367, 376, 401, 412, 428, 430, 434, 442, 484, 496, 503, 516, 525, 528, 540, 552, 567, 577, 594, 733, 737], "frequencies_at_zone_boundary_cm-1": {"q = (0, 0, 1/2)": [52, 52, 58, 58, 74, 74, 94, 94, 109, 109, 122, 122, 133, 133, 149, 149, 168, 168, 188, 188, 207, 207, 214, 214, 241, 241, 256, 256, 259, 259, 274, 274, 285, 285, 292, 292, 334, 334, 365, 365, 401, 401, 424, 424, 440, 440, 470, 470, 504, 504, 529, 529, 547, 547, 562, 562, 622, 622, 736, 736], "q = (0, 1/2, 1/2)": [53, 53, 66, 66, 74, 74, 92, 92, 103, 103, 129, 129, 140, 140, 148, 148, 158, 158, 180, 180, 211, 211, 225, 225, 230, 230, 248, 248, 267, 267, 272, 272, 280, 280, 306, 306, 334, 334, 344, 344, 396, 396, 419, 419, 442, 442, 477, 477, 483, 483, 528, 528, 558, 558, 583, 583, 612, 612, 737, 737], "q = (0, 1/2, 0)": [58, 58, 70, 70, 85, 85, 96, 96, 109, 109, 112, 112, 131, 131, 148, 148, 160, 160, 180, 180, 214, 214, 220, 220, 234, 234, 248, 248, 261, 261, 277, 277, 295, 295, 309, 309, 334, 334, 343, 343, 399, 399, 409, 409, 456, 456, 461, 461, 505, 505, 525, 525, 553, 553, 576, 576, 618, 618, 737, 737], "q = (1/2, 1/2, 1/2)": [58, 58, 66, 66, 79, 79, 93, 93, 97, 97, 127, 127, 133, 133, 137, 137, 150, 150, 173, 173, 205, 205, 225, 225, 229, 229, 240, 240, 271, 271, 278, 278, 285, 285, 304, 304, 358, 358, 368, 368, 374, 374, 410, 410, 446, 446, 469, 469, 502, 502, 525, 525, 572, 572, 584, 584, 595, 595, 738, 738], "q = (1/2, 0, 0)": [63, 66, 68, 74, 76, 83, 87, 87, 97, 100, 108, 130, 133, 138, 149, 156, 156, 161, 166, 171, 210, 212, 216, 228, 236, 242, 245, 245, 248, 263, 268, 269, 278, 281, 283, 311, 331, 344, 353, 366, 387, 389, 408, 422, 427, 444, 488, 489, 491, 506, 521, 523, 539, 565, 580, 588, 596, 624, 739, 740], "q = (1/2, 0, 1/2)": [63, 63, 70, 70, 82, 82, 87, 87, 98, 98, 127, 127, 135, 135, 148, 148, 159, 159, 169, 169, 213, 213, 223, 223, 230, 230, 248, 248, 250, 250, 273, 273, 280, 280, 301, 301, 345, 345, 365, 365, 386, 386, 404, 404, 449, 449, 467, 467, 506, 506, 539, 539, 550, 550, 572, 572, 616, 616, 739, 739], "q = (1/2, 1/2, 0)": [65, 65, 73, 73, 80, 80, 86, 86, 98, 98, 111, 111, 138, 138, 150, 150, 156, 156, 167, 167, 208, 208, 220, 220, 234, 234, 239, 239, 268, 268, 280, 280, 298, 298, 300, 300, 353, 353, 362, 362, 383, 383, 406, 406, 447, 447, 462, 462, 505, 505, 527, 527, 566, 566, 584, 584, 598, 598, 739, 739]}, "dispersion_cm-1": {"(ζ, 0, 0)": {"ζ = 0": [0, 0, 0, 63, 84, 88, 95, 97, 111, 112, 114, 130, 130, 142, 142, 153, 154, 173, 181, 197, 202, 213, 215, 230, 240, 241, 250, 252, 258, 267, 271, 275, 280, 284, 289, 299, 322, 334, 367, 376, 401, 412, 428, 430, 434, 441, 472, 484, 496, 503, 518, 525, 528, 552, 567, 577, 594, 654, 733, 737], "ζ = 1/4*": [44, 54, 72, 73, 77, 79, 90, 92, 97, 109, 118, 124, 129, 141, 148, 152, 153, 161, 171, 187, 207, 216, 217, 229, 240, 243, 251, 251, 254, 255, 267, 276, 278, 283, 286, 306, 337, 340, 361, 370, 390, 393, 411, 412, 442, 452, 479, 480, 498, 504, 516, 536, 544, 550, 564, 571, 605, 641, 736, 738], "ζ = 1/2": [63, 66, 68, 74, 76, 83, 87, 87, 97, 100, 108, 130, 133, 138, 149, 156, 156, 161, 166, 171, 210, 212, 216, 228, 236, 242, 245, 245, 248, 263, 268, 269, 278, 281, 283, 311, 331, 344, 353, 366, 387, 389, 408, 422, 427, 444, 488, 489, 491, 506, 521, 523, 539, 565, 580, 588, 596, 624, 739, 740]}, "(0, ζ, 0)": {"ζ = 0": [0, 0, 0, 63, 84, 88, 95, 97, 111, 112, 114, 130, 130, 140, 144, 145, 153, 171, 181, 202, 213, 215, 218, 230, 234, 241, 241, 252, 256, 258, 267, 279, 283, 289, 298, 305, 321, 336, 339, 376, 401, 412, 428, 430, 430, 442, 450, 484, 503, 516, 525, 526, 540, 552, 567, 572, 594, 652, 733, 737], "ζ = 1/4*": [37, 43, 62, 63, 82, 85, 94, 99, 100, 113, 118, 122, 133, 136, 145, 148, 153, 164, 180, 191, 215, 216, 221, 223, 224, 242, 246, 251, 255, 264, 270, 283, 286, 292, 303, 308, 331, 336, 338, 360, 399, 407, 412, 419, 443, 453, 455, 474, 501, 517, 525, 528, 533, 554, 576, 579, 595, 641, 736, 737], "ζ = 1/2": [58, 58, 70, 70, 85, 85, 96, 96, 109, 109, 112, 112, 131, 131, 148, 148, 160, 160, 180, 180, 214, 214, 220, 220, 234, 234, 248, 248, 261, 261, 277, 277, 295, 295, 309, 309, 334, 334, 343, 343, 399, 399, 409, 409, 456, 456, 461, 461, 505, 505, 525, 525, 553, 553, 576, 576, 618, 618, 737, 737]}, "(0, 0, ζ)": {"ζ = 0": [0, 0, 0, 63, 84, 88, 95, 97, 111, 114, 130, 130, 131, 142, 145, 153, 154, 164, 181, 197, 202, 213, 215, 230, 235, 241, 247, 252, 258, 267, 271, 271, 280, 289, 290, 303, 322, 331, 367, 376, 401, 412, 428, 429, 430, 434, 454, 484, 496, 514, 525, 528, 530, 552, 567, 577, 594, 640, 733, 737], "ζ = 1/4*": [29, 32, 45, 63, 79, 84, 92, 95, 109, 113, 118, 131, 136, 143, 146, 147, 160, 168, 182, 197, 200, 212, 213, 222, 240, 240, 251, 254, 260, 265, 266, 275, 282, 285, 293, 297, 328, 332, 364, 373, 401, 405, 426, 427, 437, 437, 459, 480, 499, 510, 528, 528, 534, 554, 560, 570, 605, 635, 734, 737], "ζ = 1/2": [52, 52, 58, 58, 74, 74, 94, 94, 109, 109, 122, 122, 133, 133, 149, 149, 168, 168, 188, 188, 207, 207, 214, 214, 241, 241, 256, 256, 259, 259, 274, 274, 285, 285, 292, 292, 334, 334, 365, 365, 401, 401, 424, 424, 440, 440, 470, 470, 504, 504, 529, 529, 547, 547, 562, 562, 622, 622, 736, 736]}}, "density_of_states": {"bin_width_cm-1": 40, "percent_of_modes": [0, 8, 10, 10, 4, 10, 10, 7, 5, 5, 4, 6, 4, 6, 5, 3, 0, 0, 3]}, "mean_frequency_cm-1": 303, "mean_frequency_by_element_cm-1": {"Na": 236, "La": 128, "Ta": 175, "O": 394}, "debye_temperature_of_the_mean_frequency_K": 582, "widest_gap_cm-1": 78, "branch_groups": [{"branches": 36, "range_cm-1": [0, 314], "kinetic_energy_percent": {"O": 37, "La": 32, "Na": 16, "Ta": 15}}, {"branches": 22, "range_cm-1": [320, 655], "kinetic_energy_percent": {"O": 95}}, {"branches": 2, "range_cm-1": [733, 740], "kinetic_energy_percent": {"O": 99}}], "zero_point_energy_meV_per_atom": 56.4, "vibrational_free_energy_meV_per_atom": {"50 K": 56, "100 K": 54, "200 K": 42, "298 K": 22, "600 K": -78, "1000 K": -267}, "vibrational_entropy_J_per_K_mol_atoms": {"50 K": 2.1, "100 K": 6.7, "200 K": 16.0, "298 K": 23.4, "600 K": 38.9, "1000 K": 51.2}, "isochoric_heat_capacity_J_per_K_mol_atoms": {"50 K": 4.2, "100 K": 9.7, "200 K": 16.9, "298 K": 20.3, "600 K": 23.6, "1000 K": 24.4}, "isochoric_specific_heat_at_298_K_J_per_g_K": 0.351, "mean_on_site_force_constant_N_per_m": {"Na": 79, "La": 183, "Ta": 488, "O": 173}, "rms_displacement_along_one_axis_at_298_K_Å": {"Na": 0.092, "La": 0.08, "Ta": 0.065, "O": 0.094}, "rms_displacement_along_one_axis_at_0_K_Å": {"Na": 0.058, "La": 0.035, "Ta": 0.028, "O": 0.059}, "rms_displacement_by_axis_at_298_K_Å": {"Na": {"a": 0.093, "b": 0.09, "c": 0.088}, "La": {"a": 0.081, "b": 0.076, "c": 0.083}, "Ta": {"a": 0.065, "b": 0.065, "c": 0.066}, "O": {"a": 0.093, "b": 0.091, "c": 0.097}}}, "structure": {"cell": {"a": 5.692, "b": 5.975, "c": 9.882, "beta": 124.32}, "sites": [["Na", "2a", 0, 0, 0], ["La", "4e", 0.2293, 0.0587, 0.7456], ["Ta", "2d", 0.5, 0, 0.5], ["O", "4e", 0.1634, 0.1753, 0.4489], ["O", "4e", 0.2615, 0.7226, 0.4304], ["O", "4e", 0.3884, 0.0521, 0.2718]], "relaxed_in": "r²SCAN", "starting_structure": "a calculated one from the Materials Project"}, "ground_state": {"method": "r²SCAN", "program": "dft", "energy_above_hull_meV_per_atom": 0, "magnetic_order": "none"}, "notes_on_the_results": {"notes": ["The optical frequencies at Γ are without the shift of the longitudinal modes, which takes none above the highest.", "The zone's boundary is listed only where a wave doubles the cell. The softest mode there has 49% of its kinetic energy on La, 35% on Ta and 14% on O, and moves the atoms mostly along a."]}, "run_times": {"this_property": ["r²SCAN single point, 37 runs (20 atoms, 32 k-points): 19 to 34 s each on 4 vCPUs (AMD EPYC), summing to 16 min.", "r²SCAN single point, 109 runs (40 atoms, 16 k-points): 14 to 27 s each on 16 vCPUs, summing to 36 min.", "r²SCAN DFPT permittivity and Born charges with their ground state (20 atoms, 36 k-points, further k-points of its own for the field's response): 18 s on 16 vCPUs (Intel Xeon).", "phonopy, phonon spectrum and thermal properties from given force constants (20 atoms): 7 s on 4 vCPUs (AMD EPYC).", "phonopy, phonon density of states from given force constants (20 atoms): 4 s on 4 vCPUs (AMD EPYC).", "phonopy, phonon dispersion from given force constants (20 atoms): 2 s on 4 vCPUs (AMD EPYC).", "Together these used 11 vCPU-hours."]}}